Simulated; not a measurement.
{"formula": "KFeF4", "space_group": "Pnma", "property": "effective masses", "method": {"name": "r²SCAN+U without spin–orbit coupling or phonons, as the bare bands' conductivity masses, averaged over each edge's carriers at 300 K", "program": "The DFT code and BoltzTraP2 26.3.1"}, "notes": ["A carrier's mass is the harmonic mean over directions.", "The distance to the next band is the least at one k-point, among the states within 0.1 eV of the edge.", "The moments are held in their order, which a real crystal may have lost at 300 K. Another order, even of nearly the same energy, can halve or double a heavy mass.", "Values are capped at 50 mₑ. A heavier mass is only rough, and the interpolation's noise can make it far too light.", "These masses can depend strongly on the U, and with the same U two codes differed by a quarter in one of our tests. Real carriers in such a crystal may hop as small polarons, which are left out.", "Coordinates of k are in the reciprocal axes of the conventional cell.", "The remaining notes are on the crystal's structure and ground state.", "A measured crystal that otherwise matches it is reported with a distortion to a lower symmetry, which the calculated one lacks.", "In our tests on five chlorides and bromides, the gap in r²SCAN with a U was up to 1.5 eV too narrow. We have tested no fluoride, whose gap may be several eV too narrow.", "r²SCAN+U can choose the wrong magnetic order, or give one to a crystal that really has none."], "caution": "Some of these results are doubtful; see the notes after them.", "values": {"electron_mass_mₑ": "over 50", "electron_masses_by_direction_mₑ": {"along c": "over 50", "along b": "over 50", "along a": "over 50"}, "electron_density_of_states_mass_mₑ": 42, "effective_density_of_conduction_states_at_300_K_per_cm3": 6.8e+21, "conduction_bottom_at": "zone-boundary point k = (0, 0.5, 0.5)", "distance_to_the_next_conduction_band_of_its_spin_eV": 0.0, "hole_mass_mₑ": 5.4, "hole_masses_by_direction_mₑ": {"along c": 3.4, "along a": 6.3, "along b": 9.6}, "hole_density_of_states_mass_mₑ": 7.1, "effective_density_of_valence_states_at_300_K_per_cm3": 4.8e+20, "valence_top_at": "zone-boundary point k = (0, 0.5, 0.5)", "distance_to_the_next_valence_band_of_its_spin_eV": 0.0}, "structure": {"cell": {"a": 12.212, "b": 7.606, "c": 7.793}, "sites": [["K", "4c", 0.0138, 0.25, 0.1241], ["K", "4c", 0.0276, 0.25, 0.6253], ["Fe", "8d", 0.248, 0.5008, 0.3745], ["F", "4c", 0.2828, 0.25, 0.3379], ["F", "4c", 0.2887, 0.25, 0.9113], ["F", "8d", 0.0967, 0.0468, 0.3656], ["F", "8d", 0.1011, 0.0496, 0.8841], ["F", "8d", 0.2463, 0.0408, 0.6245]], "relaxed_in": "r²SCAN+U (U = 2.5 eV on Fe)", "starting_structure": "a measured one from the Crystallography Open Database"}, "ground_state": {"method": "r²SCAN+U", "program": "dft", "energy_above_hull_meV_per_atom": 0, "magnetic_order": "antiferromagnetic"}, "notes_on_the_results": {"notes": ["Electrons, whose edge lies at the zone-boundary point k = (0, 0.5, 0.5): 78 mₑ along c, 80 along b and over 24000 along a, with a harmonic mean of 120. Their density-of-states mass, with all bands and valleys, is 42.0 mₑ. Four bands of one spin meet at the edge, to within 5 meV.", "Two bands of one spin meet at the valence top, to within 5 meV.", "The remaining notes are on the crystal's structure and ground state.", "The crystal's relaxation began in space group Pmn2_1 with 48 atoms in the primitive cell, and ended within 0.03 Å of the higher symmetry of space group Pnma."], "on_the_method": {"known_error": "We have no test on magnets or on bands as narrow as its electrons' and holes', whose masses depend strongly on the functional and the U, and whose real carriers often hop as small polarons."}}, "run_times": {"this_property": ["r²SCAN+U single point with band energies, 7 runs (48 atoms, 75 k-points, spin-polarised): from 80 s (bands at 49 k-points) to 7.3 min (bands at 160 k-points) on 16 vCPUs, summing to 31 min.", "BoltzTraP2, band interpolation and Boltzmann transport (48 atoms, 32 bands, 220 irreducible k-points): 7 s on 4 vCPUs (AMD EPYC).", "Together these used 8.2 vCPU-hours."]}}